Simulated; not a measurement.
{"formula": "CsC2N7O6", "space_group": "P-1", "property": "relaxed structure and formation energy", "method": {"name": "r²SCAN", "program": "dft", "known_error": "On oxides and halides in our tests, it missed measured formation enthalpies by 0.07 eV per atom and volumes by 1% on average. Its competing phases and elements may have used one too. Put on one zero, their energies agreed within 0.13 meV per atom in nine of ten, but about one magnetic run in fifty ended in another state."}, "notes": ["The hull is built from a list of measured and predicted phases of these elements, in the same method. Most of those were relaxed by a learned potential and then loosely by DFT, which in a few left the potential's cell as it was.", "A label such as C1 counts that element's sites, in the structure's order.", "The formation energy is relative to bcc Cs, graphite, N₂ molecules and O₂ molecules.", "Our list of phases has no other structure of this formula, so none was compared.", "The gap in r²SCAN is typically 20 to 30% too narrow, by our tests."], "structure": {"cell": {"a": 6.04, "b": 7.849, "c": 10.231, "alpha": 83.8, "beta": 78.85, "gamma": 87.55}, "sites": [["Cs", "2i", 0.2356, 0.2025, 0.3323], ["C", "2i", 0.3365, 0.2812, 0.774], ["C", "2i", 0.4927, 0.7029, 0.3491], ["N", "2i", 0.1647, 0.1439, 0.7651], ["N", "2i", 0.2064, 0.4481, 0.8098], ["N", "2i", 0.2283, 0.6233, 0.5056], ["N", "2i", 0.2859, 0.7788, 0.5233], ["N", "2i", 0.3551, 0.5721, 0.3952], ["N", "2i", 0.4368, 0.2165, 0.9021], ["N", "2i", 0.4533, 0.833, 0.4252], ["O", "2i", -0.0026, 0.5522, 0.1724], ["O", "2i", 0.0633, 0.1729, 0.674], ["O", "2i", 0.1475, 0.021, 0.8487], ["O", "2i", 0.3249, 0.5648, 0.8194], ["O", "2i", 0.3347, 0.2611, 0.0073], ["O", "2i", 0.396, 0.874, 0.1164]], "relaxed_in": "r²SCAN", "before_relaxation": {"source": "a measured one from the Crystallography Open Database", "space_group": "P-1", "cell": {"a": 5.954, "b": 7.73, "c": 10.099, "alpha": 84.28, "beta": 79.01, "gamma": 87.52}, "sites": [["Cs", "2i", 0.2354, 0.1979, 0.3314], ["C", "2i", 0.3324, 0.2835, 0.7785], ["C", "2i", 0.4939, 0.7002, 0.3476], ["N", "2i", 0.1613, 0.1438, 0.7695], ["N", "2i", 0.198, 0.4513, 0.8142], ["N", "2i", 0.2256, 0.6197, 0.5055], ["N", "2i", 0.2864, 0.7767, 0.5257], ["N", "2i", 0.3539, 0.5679, 0.3914], ["N", "2i", 0.4364, 0.2221, 0.9051], ["N", "2i", 0.4576, 0.8318, 0.4262], ["O", "2i", 0.0091, 0.5514, 0.1662], ["O", "2i", 0.0585, 0.1709, 0.6762], ["O", "2i", 0.1452, 0.019, 0.8537], ["O", "2i", 0.3156, 0.5732, 0.8219], ["O", "2i", 0.3353, 0.2688, 0.0125], ["O", "2i", 0.3926, 0.8701, 0.1142]]}}, "values": {"formation_energy_eV_per_atom": -0.087, "energy_above_hull_meV_per_atom": 728, "cohesive_energy_eV_per_atom": 4.24, "band_gap_eV": 2.6, "gap_is_direct": false, "least_direct_gap_eV": 2.67, "density_g_per_cm3": 2.46, "volume_Å3_per_atom": 14.78, "magnetic_order": "none", "dimensions_of_bonding": 3, "is_polar": false, "nearest_neighbours_Å": {"N–O": 1.21, "N–N": 1.32, "C–N": 1.34, "C–C": 1.46, "Cs–N": 3.18}, "neighbours": {"Cs": "7 N at 3.18 to 3.70 Å and 7 O at 3.25 to 3.82 Å [1 more N at 3.91 Å]", "C1": "1 C at 1.46 Å and 3 N (1 at 1.54, 1 at 1.55 and 1 at 1.57 Å)", "C2": "2 N at 1.34 Å and 1 C at 1.46 Å", "N1, N2 and N6": "2 O at 1.21 Å (128° apart) and 1 C at 1.54 to 1.57 Å", "N3": "2 N at 1.32 and 1.33 Å (110° apart) and 1 Cs at 3.29 Å", "N4": "2 N at 1.32 and 1.33 Å (110° apart) and 2 Cs at 3.21 and 3.51 Å", "N5": "1 N at 1.33 Å, 1 C at 1.34 Å (N–N–C 104°) and 1 Cs at 3.18 Å", "N7": "1 N at 1.33 Å, 1 C at 1.34 Å (N–N–C 104°) and 2 Cs at 3.26 and 3.37 Å", "O1, O3 and O6": "1 N at 1.21 Å and 1 Cs at 3.45 to 3.82 Å", "O2": "1 N at 1.21 Å and 2 Cs at 3.43 and 3.53 Å", "O4 and O5": "1 N at 1.21 Å and 1 Cs at 3.25 to 3.32 Å"}, "shortest_distances_of_other_pairs_Å": {"Cs–C": 4.07}, "lowest_mixture_of_other_formulas": [{"formula": "N2", "space_group": "Pa-3", "share_of_atoms": 0.4, "formation_energy_eV_per_atom": -0.016, "structure_is_from": "the Materials Project"}, {"formula": "CO2", "space_group": "Pa-3", "share_of_atoms": 0.3, "formation_energy_eV_per_atom": -1.365, "structure_is_from": "the Materials Project"}, {"formula": "CsNO3", "space_group": "P3_1", "share_of_atoms": 0.188, "formation_energy_eV_per_atom": -1.072}, {"formula": "Cs2C2O5", "space_group": "P2_1", "share_of_atoms": 0.113, "formation_energy_eV_per_atom": -1.755, "structure_is_from": "our own calculations"}], "energy_above_that_mixture_meV_per_atom": 728}, "measured": ["Measured at 100 K: a = 5.954 Å, b = 7.730 Å, c = 10.099 Å, α = 84.28°, β = 79.01° and γ = 87.52° (Inorganic Chemistry, 2013; COD 4335266). The relaxed volume is 4.2% larger. In the measured cell, the relaxed fractional coordinates put every atom within 0.09 Å of its measured place.", "Measured: volume 14.18 Å³/atom (100 K, diffraction)."], "notes_on_the_results": {"notes": ["DFT reaches this structure both by itself and after a learned potential has taken the relaxation's first steps. No distortion of lower symmetry was looked for, except any that an order of spins or orbitals brings, so the crystal may be unstable against one.", "The relaxed crystal is itself among the listed phases, and the Materials Project or the COD lists a sample in its space group.", "No moments survive from a start with parallel spins.", "The band gap is indirect, from the zone-boundary point k = (0.5, 0.5, 0.5) to Γ. The least direct gap lies at a point near k = (0.14, 0.4, 0.58). Here k is in the reciprocal axes of the conventional cell."]}, "run_times": {"relaxation_and_ground_state": ["The learned potential PET-MAD, first guess at the structure, which DFT may not use (32 atoms): 27 s on 4 vCPUs (AMD EPYC).", "r²SCAN single point, 3 runs (32 atoms): from 12 s (24 k-points, spin-polarised) to 16 s (90 k-points) on 16 vCPUs (AMD EPYC), summing to 41 s.", "r²SCAN relaxation, 2 runs (32 atoms): 15 s (16 k-points, 9 steps) and 29 s (24 k-points, 12 steps) on 16 vCPUs (AMD EPYC).", "r²SCAN single point with band energies, 2 runs (32 atoms, 24 k-points): 17 s (bands at 81 k-points) and 21 s (bands at 53 k-points) on 16 vCPUs (AMD EPYC).", "Together these used 35 vCPU-minutes."]}}